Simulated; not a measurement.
{"formula": "Cu2Ga2Te3S", "space_group": "C2", "property": "point defect", "of": {"defect": "Te on S's site"}, "method": {"name": "r²SCAN+rVV10 supercell at one k-point, searched from several starting structures in PBEsol, corrected for its size, and set against HSE06's band edges", "program": "VASP 6.6.1, with our DFT code for the band edges and the permittivity, and pydefect 0.10.1 for the correction", "known_error": "This sort of defect wasn't checked systematically, but donors' levels deeper than 0.1 eV were 0.4 eV from measured ones on average, and anion vacancies' 0.6 eV; formation energies were 0.5 eV off for Schottky and Frenkel pairs, nearly all in halides, and a like calculation of neutral oxygen vacancies was 0.8 eV off."}, "notes": ["Charges from +2 to −2 were calculated, in a supercell of 48 atoms whose images lie 10.9 Å apart. There, at one mean-value k-point, away from Γ, VASP relaxed 16 defect structures with PBEsol, and then, with r²SCAN+rVV10, the best at each charge that the defect held. A relaxation stops, often at its first step in the second functional, once it is predicted to gain under 4 meV more in the first or 8 meV in the second, and that gain is counted. One that runs out of steps may have up to 50 meV left. The size correction (after Kumagai and Oba) uses a static permittivity of 12.4 to 13.4 by axis.", "An electron that might trap itself beside it wasn't sought. Only the nearest neighbours are listed, so longer bonds may be left out.", "The remaining notes are on the crystal's structure and ground state.", "r²SCAN+rVV10 puts Cu's and Ag's filled d levels too high, so such a compound's gap is typically 0.6 to 1.1 eV too narrow, and can close."], "caution": "Some of these results are doubtful; see the notes after them.", "structure": {"cell": {"a": 12.885, "b": 5.837, "c": 5.816, "beta": 116.17}, "sites": [["Cu", "4c", 0.113, 0, 0.8357], ["Ga", "4c", 0.1194, 0.4545, 0.3866], ["Te", "2a", 0, 0.7312, 0], ["Te", "4c", 0.2495, 0.7221, 0.7656], ["S", "2b", 0, 0.2252, 0.5]], "relaxed_in": "r²SCAN+rVV10", "starting_structure": "a calculated one, made by putting other elements into a structure from the Materials Project or the Crystallography Open Database and relaxing it with the learned potential PET-OMat"}, "values": {"stable_charges": null, "transition_levels": null, "formation_energy_with_fermi_level_at_valence_band_top_eV": null, "formation_energy_with_fermi_level_in_mid_gap_eV": null}, "ground_state": {"method": "r²SCAN+rVV10", "program": "our DFT code", "energy_above_hull_meV_per_atom": 29, "magnetic_order": "none"}, "notes_on_the_results": {"notes": ["The band edges are HSE06's, by our DFT code, 1.5 eV apart. Aligned by the mean electrostatic potential, HSE06's valence-band top lies 0.46 eV below r²SCAN+rVV10's, and its conduction-band bottom 0.20 eV above r²SCAN+rVV10's, whose gap is 0.81 eV with the supercell's settings. These values leave out spin–orbit coupling, which narrows the ground state's gap by 0.09 eV. Unless it is said below, a deep level stays put while those edges move, so its depth changes by that edge's shift.", "The defect's levels aren't settled, since at a charge of −2 the whole cell rearranged. Started from the same rearrangement, the perfect supercell gains nothing that matters in PBEsol, so the rearrangement is the defect's own, and reaches too far for this cell.", "The study goes on without counting those runs of the defect, so none of the numbers below is settled. That leaves no calculated state at a charge of −2, though one there may be stable. It may lie far lower, so any formation energy below may be far too high, and any charge beyond those that were calculated is a guess. The states that are counted give no level in the gap.", "At a charge of 0, it has 2 Cu at 2.52 Å and 2 Ga at 2.59 Å, where S had 2 Cu at 2.27 Å and 2 Ga at 2.34 Å.", "Formation energy, not settled: −0.05 eV with the Fermi level in mid-gap (−0.05 eV at the valence-band top and −0.05 eV at the conduction-band bottom), under the conditions of growth that favour the defect most, with chemical potentials, counted from the elements at 0 K, of 0.00 eV for Te and −0.79 eV for S, in equilibrium with solid CuGaS₂ from the Materials Project and solid CuGaTe₂ from the Materials Project. Where the energy is below zero, the defect would form until it had moved the Fermi level. These energies put the crystal 29 meV per atom above its competing phases of other formulas, which is within the functional's error, so it is taken as level with them, which narrows the chemical potentials' range or fixes them.", "At a charge of −2 at least one starting structure didn't settle, or rearranged the whole cell, and is left out.", "These further numbers aren't settled. A state at a charge of −2 isn't counted, since the whole cell rearranged. If it is counted, then by r²SCAN+rVV10's own states, at 0 and −2, the uncounted state at a charge of −2 misses being stable by 0.78 eV."]}, "run_times": {"this_property": ["Our DFT code, r²SCAN single point, 2 runs (8 atoms): 10 s (48 k-points) and 20 s (200 k-points) on 4 vCPUs (AMD EPYC).", "Our DFT code, r²SCAN single point with band energies, 2 runs (8 atoms): 8 s (5×5×5 k-mesh, bands at 4 k-points) and 17 s (135 k-points, bands at 179 k-points) on 16 vCPUs.", "Our DFT code, r²SCAN single point with band energies (8 atoms, 135 k-points, bands at 5 k-points): 18 s on 4 vCPUs (AMD EPYC).", "Our DFT code, HSE06 single point with band energies (8 atoms, 75 k-points, bands at 2 k-points): 91 s on 16 vCPUs (AMD EPYC).", "Our DFT code, r²SCAN DFPT Γ-point phonons, permittivity and Born charges with their ground state (8 atoms, 135 k-points, 320-point k-mesh for the density and further k-points of its own for the field's response): 5.6 min on 4 vCPUs (AMD EPYC 9R45).", "pydefect, finite-size charge corrections, 15 runs: 2 s each on 4 vCPUs, summing to 30 s.", "Its runs, timed or not, include those on the perfect crystal, and any on an element, but not those behind its hull of competing phases."]}}